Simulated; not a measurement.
{"formula": "Pd6Cu5Al", "space_group": "Cmmm", "property": "plasma frequency and Fermi velocity", "method": {"name": "r²SCAN", "program": "The DFT code and BoltzTraP2 26.3.1", "known_error": "In our tests on 28 metals, its plasma frequencies missed the measured ones by 13% in the median and were mostly too high, most of all in the magnets Fe and FeSn, at 1.7 and 2.6 times the measured."}, "notes": ["BoltzTraP2 interpolated the bands from 1530 irreducible k-points. The sums over the Fermi surface are at 300 K, without spin–orbit coupling. The plasma frequency is Drude's, unscreened. All electrons are taken to have one mean free path λ, which isn't calculated. Correlations that make electrons heavier are left out."], "values": {"plasma_frequency_eV": 5.41, "rms_fermi_velocity_1e5_m_per_s": 8.38, "resistivity_times_mean_free_path_1e-16_ohm_m2": 14.4, "lowest_plasma_frequency_eV": 5.33, "highest_plasma_frequency_eV": 5.52, "resistivity_times_mean_free_path_along_best_axis_1e-16_ohm_m2": 13.7, "resistivity_times_mean_free_path_along_worst_axis_1e-16_ohm_m2": 14.8}, "structure": {"cell": {"a": 4.218, "b": 12.655, "c": 5.978}, "sites": [["Pd", "4k", 0, 0, 0.2549], ["Pd", "8n", 0, 0.3355, 0.2509], ["Cu", "2b", 0.5, 0, 0], ["Cu", "4i", 0, 0.1667, 0], ["Cu", "4j", 0, 0.1701, 0.5], ["Al", "2c", 0.5, 0, 0.5]], "relaxed_in": "r²SCAN", "starting_structure": "a calculated one from the Open Quantum Materials Database"}, "ground_state": {"method": "r²SCAN", "program": "dft", "energy_above_hull_meV_per_atom": 0, "magnetic_order": "none"}, "notes_on_the_results": {"notes": ["The plasma frequency is 5.52 eV along c, 5.38 along b and 5.33 along a, with a root mean square of 5.41. On their own k-mesh, these sums have 0.21 states per eV and atom at the Fermi level.", "The resistivity times λ is 13.7 × 10⁻¹⁶ Ω m² along c, 14.7 along a and 14.8 along b, with a harmonic mean of 14.4."]}, "run_times": {"this_property": ["r²SCAN single point with band energies, 9 runs (12 atoms, 320 k-points): from 11 s (bands at 99 k-points) to 25 s (bands at 320 k-points) on 16 vCPUs (AMD EPYC), summing to 3.0 min.", "BoltzTraP2, band interpolation and Boltzmann transport, 4 runs (12 atoms, 7 bands): from 8 s (605 irreducible k-points) to 18 s (1,530 irreducible k-points) on 4 vCPUs, summing to 45 s.", "Together these used 52 vCPU-minutes."]}}